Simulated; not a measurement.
{"formula": "Cs2OsH7", "space_group": "C2/c", "property": "band gap", "method": {"name": "HSE06, without phonons or spin–orbit coupling", "program": "dft", "known_error": "We have no test on such magnets, and in our tests on 44 magnetic insulators of 3d metals HSE06 missed the measured gap by 0.7 eV on average."}, "notes": ["Whether the gap is direct is judged in the zone of the magnetic cell, which is twice as large as the crystal's primitive cell and folds its bands.", "In our tests on eight semiconductors of Ru or Ir, HSE06's gaps were 0.3 eV wider than measured on average, and r²SCAN's were the nearer in six.", "Spin–orbit coupling, which is left out, may change this gap.", "An atomic sphere holds only a third to three quarters of a 4d or 5d ion's spin.", "The remaining notes are on the crystal's structure and ground state.", "r²SCAN can choose the wrong magnetic order, or give one to a crystal that really has none."], "structure": {"cell": {"a": 14.153, "b": 5.653, "c": 11.006, "beta": 127.94}, "sites": [["Cs", "8f", 0.159, 0.0208, 0.0662], ["Os", "4e", 0, 0.5261, 0.25], ["H", "4e", 0, 0.2342, 0.25], ["H", "8f", 0.0682, 0.4272, 0.18], ["H", "8f", 0.0718, 0.2387, 0.745], ["H", "8f", 0.1228, 0.4401, 0.4202]], "relaxed_in": "r²SCAN", "starting_structure": "a calculated one from the Alexandria database"}, "values": {"band_gap_eV": 2.2, "gap_type": "indirect", "least_direct_gap_eV": 2.28, "band_gap_with_spin_orbit_eV": null, "sizes_of_the_largest_moments_within_atomic_spheres_μB": {"Os": 0.25}}, "ground_state": {"method": "r²SCAN", "program": "dft", "energy_above_hull_meV_per_atom": 53, "band_gap_eV": 1.18, "band_gap_with_spin_orbit_eV": 1.14, "magnetic_order": "antiferromagnetic"}, "notes_on_the_results": {"notes": ["HSE06 with spin–orbit coupling isn't set up here for magnets. The change that the coupling makes in r²SCAN would leave a gap of 2.17 eV, but what it does to this partly filled shell there needn't hold in HSE06."]}, "run_times": {"this_property": ["HSE06 single point with band energies (40 atoms, 12 k-points, bands at 8 k-points, spin-polarised): 82 s on 32 vCPUs (Intel Xeon)."]}}